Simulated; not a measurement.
{"formula": "Co4PdPt4", "space_group": "I4/mmm", "property": "magnetic ground state among collinear orders", "method": {"name": "r²SCAN", "program": "dft", "known_error": "On metals of V to Ni other than oxides and halides in our tests, it told rightly whether a magnet has a net moment or is an antiferromagnet in 82 of 96, made strong magnets' net moments 14% too large on average, and gave moments to 13 of 22 that have no magnetic order. Its competing phases and elements may have used any of our builds. Put on one zero, their energies agreed within 0.13 meV per atom in nine of ten, but about one magnetic run in fifty ended in another state."}, "notes": ["The moments are spins alone, and a site's is that within a sphere whose radius is about 0.4 of its atom's shortest bond.", "The values with spin–orbit coupling rest on a further run, with no atom moved and the spins started along c. All the others leave it out.", "Moments that are too large can reverse the polarisation's sign, as they do in iron.", "r²SCAN puts the magnetic metals Cr, Fe and Co too low in energy beside many of their compounds, so one that has been made can seem unstable, most of all where that element is among its competing phases.", "In our tests r²SCAN made most magnetic metals' net moments too large, a few by over half. A weak moment can be several times too large, and even a large one may not be real."], "caution": "Some of these results are doubtful; see the notes after them.", "values": {"magnetic_order": "ferromagnetic", "kind_of_order_is_decided_in_this_method": true, "net_moment_μB_per_formula_unit": 9.5, "magnetisation_T": 0.91, "site_moments_μB": {"Co": 2.15, "Pd": 0.22, "Pt": 0.31}, "spin_polarisation_at_fermi_level_percent": -38, "with_spin_orbit": {"sizes_of_spin_moments_μB": {"Co": 2.16, "Pd": 0.22, "Pt": 0.31}, "net_spin_moment_μB_per_formula_unit": 9.56}, "without_it_on_the_same_k_points": {"sizes_of_spin_moments_μB": {"Co": 2.17, "Pd": 0.23, "Pt": 0.33}, "net_spin_moment_μB_per_formula_unit": 9.68}, "list_of_orders": [{"order": "parallel spins", "energy_meV_per_magnetic_atom": 0}, {"order": "spins opposed in none of the Co–Co pairs at 2.36 Å, none at 2.53 Å and half at 3.98 Å", "energy_meV_per_magnetic_atom": 27}, {"order": "spins opposed in none of the Co–Co pairs at 2.36 Å, none at 2.53 Å and all at 3.98 Å", "energy_meV_per_magnetic_atom": 38}, {"order": "spins opposed in none of the Co–Co pairs at 2.36 Å, half at 2.53 Å and none at 3.98 Å", "energy_meV_per_magnetic_atom": 157}, {"order": "spins opposed in all of the Co–Co pairs at 2.36 Å, half at 2.53 Å and all at 3.98 Å", "energy_meV_per_magnetic_atom": 282}]}, "structure": {"cell": {"a": 7.971, "c": 3.82}, "sites": [["Co", "8i", 0.3522, 0, 0], ["Pd", "2a", 0, 0, 0], ["Pt", "8h", 0.3297, 0.3297, 0]], "relaxed_in": "r²SCAN", "starting_structure": "a calculated one from the Alexandria database"}, "ground_state": {"method": "r²SCAN", "program": "dft", "energy_above_hull_meV_per_atom": 56}, "notes_on_the_results": {"notes": ["By their coarse meshes of k-points, the list's energies can be several meV off.", "The polarisation is averaged over about 0.1 eV, and is negative since it favours the minority spin.", "This is the lowest state found from 15 collinear starts. The list's distances and energies, per Co, are from rougher runs with fewer k-points, on the structure relaxed from parallel spins. With the two compared states relaxed and with the full k-points, the best other state lies 22 meV per Co higher. The list leaves out further states, from +170 up."]}}